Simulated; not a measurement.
{"formula": "CeBr3Cl", "space_group": "Imma", "property": "band gap", "method": {"name": "HSE06, without phonons or spin–orbit coupling, but for the values that name the coupling", "program": "dft", "known_error": "In our three tests on gaps that end in an empty f level, HSE06 without spin–orbit coupling lay 0 to 1.1 eV above the measured optical gap."}, "notes": ["The change that spin–orbit coupling makes to the gap is from HSE06 made self-consistent with it.", "Coordinates of k are in the reciprocal axes of the conventional cell."], "values": {"band_gap_eV": 1.93, "gap_type": "indirect, but nearly direct", "valence_top_at": "Γ", "conduction_bottom_at": "zone-boundary point k = (0, 1, 0)", "least_direct_gap_eV": 1.96, "least_direct_gap_at": "Γ", "band_gap_with_spin_orbit_eV": 1.83, "gap_type_with_spin_orbit": "direct", "conduction_bottom_with_spin_orbit_at": "Γ", "least_direct_gap_with_spin_orbit_eV": 1.83}, "structure": {"cell": {"a": 8.549, "b": 9.187, "c": 8.528}, "sites": [["Ce", "4c", 0.25, 0.25, 0.25], ["Br", "4e", 0, 0.25, 0.0272], ["Br", "8g", 0.25, 0.5409, 0.25], ["Cl", "4e", 0, 0.25, 0.4481]], "relaxed_in": "r²SCAN+rVV10", "starting_structure": "a calculated one from the Alexandria database"}, "ground_state": {"method": "r²SCAN+rVV10", "program": "dft", "energy_above_hull_meV_per_atom": 78, "band_gap_eV": 0.88, "magnetic_order": "none"}, "run_times": {"this_property": ["HSE06 single point with band energies, 2 runs (10 atoms): 76 s (4×4×4 k-mesh, bands at 1 k-point) and 78 s (16 k-points, bands at 4 k-points) on 16 vCPUs (Intel Xeon).", "r²SCAN+SOC single point with band energies (10 atoms, 32 k-points, with a search for the band edges over many further k-points): 9 s on 16 vCPUs (Intel Xeon).", "HSE06+SOC single point (10 atoms, 16 k-points): 2.5 min on 16 vCPUs (Intel Xeon).", "r²SCAN single point, 2 runs (10 atoms): 12 s (3×3×3 k-mesh) and 21 s (108 k-points) on 4 vCPUs (Intel Xeon).", "r²SCAN single point with band energies (10 atoms, 4×4×4 k-mesh, bands at 92 k-points): 6 s on 16 vCPUs (Intel Xeon).", "r²SCAN single point with band energies (10 atoms, 4×4×4 k-mesh, bands at 11 k-points): 10 s on 4 vCPUs (Intel Xeon).", "Together these used 88 vCPU-minutes."]}}